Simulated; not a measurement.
{"material": "amorphous SiO₂/largely crystalline HfO₂ with an oxide layer of 50% La and 50% Sr", "family": "dipole layers between amorphous silica and largely crystalline hafnia", "design": {"dopant": "La", "codopant": "Sr", "share": 50}, "added_cations_1e14_per_cm2": {"La": 3.63, "Sr": 3.63}, "method": "Learned potentials made this structure. NEP89 quenched the two films, and PET-MAD relaxed them, and then, with every mass set to 25 u, melted the middle of the stack at 5000 K, held it at 3200 K for 4.5 ps, cooled it to 1400 K in 9 ps and then to 100 K, and relaxed it. r²SCAN at 500 eV (PAW, Γ point, dipole correction) then relaxed it for up to 12 steps, towards 0.12 eV/Å. Atoms tagged 0 stayed where the potentials put them, and those tagged 2 moved as one body. The undoped stacks' and crystalline oxides' values were calculated beforehand in the DFT code, with the same PAW files. A threshold shift is the vacuum step of a blank, which is the same stack with a layer of HfO₂, less this stack's.", "check_against_measurements": "This method missed its check: for six elements, differences between mean shifts were 0.32 V off, where 0.25 was allowed and predicting no change gives 0.44. That supports a large change's direction, and not its size. The other quantities are unchecked. Measured with Sr alone, in other stacks: the most negative of five caps of unknown dose (Kirsch et al., Applied Physics Letters, 2008), whose shifts were 0.25 to 0.6 V in size (Sivasubramani et al., VLSI Symposium 2007).", "limits": "There is no silicon channel, gate metal or fixed charge, and the layer was put at the interface by hand. The potentials have no explicit long-range electrostatics. PET-MAD's energies favour large dipoles more than r²SCAN's do, so it probably exaggerates differences between layers. The slab's free faces can set its gap. The melt's height is fixed by an assumed volume for each oxide, which the added thickness mostly repeats.", "note": "This is one small glass. Its step scatters from glass to glass by 0.6 to 1.2 V, depending on the layer, so only the mean of many is a prediction. A state's shares are as the DFT code divides it among the atoms, and another division would give other shares.", "zero_of_the_shifts": "The blank only adds HfO₂ to HfO₂, which should shift nothing, yet its vacuum step lies 0.26 ± 0.05 V from that of the stack with no layer, for an unknown cause. So the zero of these shifts is unsure by about that much, and those from the blank were mostly more negative than the measured ones.", "threshold_shift_of_all_cells_V": {"mean": -0.976, "standard_error": 0.083, "cells": 127, "mean_from_the_stack_with_no_layer": -0.716}, "r2SCAN": {"vacuum_step_hafnia_less_silica_eV": -1.371, "slab_gap_eV": 3.361, "highest_filled_state_shares": {"Si": 0.0, "O": 0.95, "Hf": 0.02, "Sr": 0.02, "La": 0.01}, "lowest_empty_state_shares": {"Si": 0.0, "O": 0.44, "Hf": 0.56, "Sr": 0.0, "La": 0.0}, "threshold_shift_V": 0.13, "largest_force_left_eV_per_angstrom": 0.726, "dopants": {"La": {"effective_coordination_number": 5.89, "oxygen_bond_angstrom": 2.454, "share_of_its_oxygens_on_Si": 0.6, "share_of_its_oxygens_on_Hf": 0.55}, "Sr": {"effective_coordination_number": 4.96, "oxygen_bond_angstrom": 2.512, "share_of_its_oxygens_on_Si": 0.44, "share_of_its_oxygens_on_Hf": 0.61}}, "Si_O_Si_bridges": 40, "oxygens_on_one_Si": 16, "O_O_bonds": 0}, "structure_from_the_learned_potentials": {"cell_angstrom": [10.5, 10.5, 29.0], "elements": "Si Si O O O O Si Si O Si Si Si O O Si O O O O O Si Si Si O Si Si O O Si Si O Si O O O O O Si Si O O O O O O O O O O O Si O Si O O O Si O O O Si O O O O O O O O Si Si O O O O O Hf Hf Hf O O O Hf O O O O O Hf O Hf O Hf O O O O Hf O O Hf O Hf Hf Hf O O Hf Hf O Hf O O O O O Hf O O O O O Hf Hf Hf O Hf O Hf O O O O O O Hf O O O O O Hf O Hf O O O O O O O Sr O La La O Sr Sr La La O Sr", "tags": "111011101000100000101010100111110001000011100110010010100101111001100101112111111212122221212121122212221112112222121112212121122211112222221121111111111111111111", "positions_angstrom": [[4.43, 1.445, 14.855], [8.182, 1.018, 9.088], [1.82, 5.688, 9.438], [2.651, 1.291, 7.114], [4.769, 8.6, 16.575], [5.956, 9.147, 11.962], [3.278, 7.973, 16.67], [8.625, 1.405, 6.005], [1.404, 7.629, 13.498], [2.862, 2.906, 7.045], [1.826, 6.92, 8.398], [10.411, 3.842, 5.955], [3.723, 8.776, 13.884], [6.499, 3.457, 7.278], [7.624, 4.631, 7.322], [4.256, 3.054, 6.124], [7.015, 5.874, 6.498], [8.949, 10.359, 5.582], [4.63, 2.945, 15.475], [7.37, 8.236, 5.457], [6.874, 7.92, 11.501], [3.783, 0.12, 7.152], [2.728, 4.412, 9.828], [3.461, 9.398, 6.121], [4.307, 6.471, 11.286], [7.291, 8.768, 8.663], [8.755, 1.414, 7.648], [9.303, 0.334, 9.998], [9.621, 0.3, 11.609], [8.315, 3.871, 10.084], [8.327, 0.733, 12.448], [2.908, 7.382, 13.895], [2.096, 7.242, 5.252], [6.136, 8.044, 7.773], [7.091, 1.838, 5.519], [0.036, 10.373, 17.874], [9.135, 4.276, 6.868], [0.604, 6.722, 5.739], [6.324, 7.329, 6.309], [3.176, 3.6, 8.503], [3.202, 1.042, 15.898], [7.852, 7.655, 12.747], [10.465, 3.797, 12.583], [7.843, 4.937, 8.886], [9.776, 2.42, 5.373], [7.574, 8.037, 10.05], [1.669, 8.354, 9.147], [1.421, 3.504, 6.538], [3.222, 7.095, 7.574], [7.541, 2.372, 9.834], [3.409, 7.758, 6.096], [8.639, 8.682, 7.704], [8.971, 4.327, 13.078], [4.869, 7.239, 5.588], [3.829, 7.712, 10.355], [10.0, 7.893, 5.474], [8.78, 8.806, 6.055], [8.188, 3.265, 14.004], [7.026, 10.352, 8.911], [5.9, 6.58, 11.512], [0.41, 3.02, 11.247], [3.138, 6.812, 15.452], [9.896, 3.42, 10.014], [5.224, 0.85, 6.928], [3.758, 9.966, 8.613], [1.912, 3.415, 10.802], [4.017, 5.018, 10.602], [0.204, 5.249, 5.118], [0.657, 6.54, 7.356], [3.027, 9.054, 9.781], [5.748, 2.313, 6.406], [10.338, 9.488, 12.157], [3.945, 5.507, 19.765], [6.583, 2.643, 20.254], [7.888, 2.621, 23.876], [8.118, 4.676, 17.936], [5.56, 4.339, 19.675], [2.199, 4.294, 19.5], [7.936, 8.212, 19.952], [7.209, 8.267, 18.092], [6.615, 6.068, 20.231], [2.638, 6.125, 23.87], [9.204, 4.349, 19.554], [10.33, 2.624, 23.819], [5.112, 0.858, 18.354], [7.89, 6.119, 23.871], [2.632, 9.624, 23.874], [10.284, 7.876, 21.862], [9.035, 7.873, 23.449], [9.001, 9.914, 19.846], [6.448, 9.62, 22.349], [7.633, 0.767, 17.576], [9.036, 0.87, 23.451], [1.611, 6.293, 20.246], [7.561, 4.367, 22.059], [5.784, 0.623, 15.292], [9.874, 7.026, 16.554], [3.782, 0.872, 23.449], [5.034, 0.871, 21.864], [7.563, 0.868, 22.063], [1.241, 0.531, 16.409], [5.035, 7.87, 21.862], [3.782, 7.874, 23.446], [3.784, 4.373, 23.451], [8.093, 6.628, 17.241], [3.844, 9.258, 19.82], [1.211, 9.679, 20.274], [1.198, 6.126, 22.343], [6.344, 9.905, 16.855], [3.857, 2.911, 19.677], [6.448, 6.12, 22.348], [7.562, 7.872, 22.061], [5.034, 4.371, 21.866], [10.286, 0.872, 21.863], [2.334, 1.066, 18.486], [10.331, 6.125, 23.816], [3.404, 7.387, 20.128], [5.45, 3.811, 17.806], [1.213, 2.644, 20.291], [2.312, 7.876, 22.055], [2.313, 0.875, 22.058], [9.143, 2.262, 19.571], [6.447, 2.618, 22.349], [3.925, 2.543, 17.43], [1.196, 9.625, 22.344], [6.526, 9.733, 20.286], [3.811, 0.684, 19.833], [10.326, 9.625, 23.818], [1.199, 2.624, 22.346], [2.637, 2.624, 23.875], [2.558, 3.953, 17.558], [7.541, 9.112, 15.482], [0.341, 10.233, 14.828], [4.083, 1.28, 13.316], [5.073, 9.62, 23.816], [9.035, 4.369, 23.446], [5.079, 2.62, 23.823], [5.081, 6.124, 23.822], [7.884, 9.621, 23.882], [2.313, 4.374, 22.059], [9.136, 6.742, 19.287], [0.31, 0.84, 19.608], [10.285, 4.37, 21.861], [7.513, 0.942, 19.508], [9.365, 5.603, 13.971], [0.374, 1.446, 11.671], [8.116, 4.434, 11.597], [0.32, 4.59, 18.635], [2.953, 7.276, 18.124], [0.273, 2.201, 16.101], [2.023, 8.976, 16.594], [8.778, 1.061, 14.882], [6.863, 6.264, 15.775], [5.951, 7.871, 14.282], [0.57, 8.1, 18.402], [3.688, 6.403, 12.82], [5.969, 0.94, 11.754], [0.61, 4.516, 16.057], [2.024, 10.274, 12.99], [9.716, 7.974, 14.063], [2.824, 10.072, 10.962], [6.775, 3.907, 15.816]]}, "structure_after_r2SCAN": {"cell_angstrom": [10.5, 10.5, 29.0], "elements": "Si Si O O O O Si Si O Si Si Si O O Si O O O O O Si Si Si O Si Si O O Si Si O Si O O O O O Si Si O O O O O O O O O O O Si O Si O O O Si O O O Si O O O O O O O O Si Si O O O O O Hf Hf Hf O O O Hf O O O O O Hf O Hf O Hf O O O O Hf O O Hf O Hf Hf Hf O O Hf Hf O Hf O O O O O Hf O O O O O Hf Hf Hf O Hf O Hf O O O O O O Hf O O O O O Hf O Hf O O O O O O O Sr O La La O Sr Sr La La O Sr", "tags": "111011101000100000101010100111110001000011100110010010100101111001100101112111111212122221212121122212221112112222121112212121122211112222221121111111111111111111", "positions_angstrom": [[4.459, 1.808, 14.634], [8.192, 1.003, 9.079], [1.797, 5.688, 9.43], [2.651, 1.291, 7.114], [4.658, 9.019, 16.473], [5.865, 9.262, 11.849], [3.179, 8.388, 16.518], [8.625, 1.405, 6.005], [1.189, 7.088, 13.747], [2.862, 2.906, 7.045], [1.826, 6.92, 8.398], [10.411, 3.842, 5.955], [3.331, 8.891, 13.656], [6.499, 3.457, 7.278], [7.624, 4.631, 7.322], [4.256, 3.054, 6.124], [7.015, 5.874, 6.498], [8.949, 10.359, 5.582], [4.863, 3.225, 15.273], [7.37, 8.236, 5.457], [6.794, 7.997, 11.482], [3.783, 0.12, 7.152], [2.724, 4.434, 9.823], [3.461, 9.398, 6.121], [4.25, 6.53, 11.286], [7.291, 8.768, 8.663], [8.755, 1.414, 7.648], [9.33, 0.33, 9.97], [9.67, 0.301, 11.573], [8.312, 3.895, 10.054], [8.368, 0.592, 12.446], [2.729, 7.396, 13.856], [2.096, 7.242, 5.252], [6.136, 8.044, 7.773], [7.091, 1.838, 5.519], [-0.068, 10.907, 17.609], [9.135, 4.276, 6.868], [0.604, 6.722, 5.739], [6.324, 7.329, 6.309], [3.176, 3.6, 8.503], [3.093, 1.6, 15.517], [7.727, 7.817, 12.769], [10.378, 3.949, 12.537], [7.843, 4.937, 8.886], [9.776, 2.42, 5.373], [7.565, 8.053, 10.059], [1.636, 8.368, 9.106], [1.421, 3.504, 6.538], [3.222, 7.095, 7.574], [7.581, 2.373, 9.829], [3.409, 7.758, 6.096], [8.639, 8.682, 7.704], [8.834, 4.368, 13.005], [4.869, 7.239, 5.588], [3.745, 7.763, 10.37], [10.0, 7.893, 5.474], [8.78, 8.806, 6.055], [7.99, 3.234, 13.763], [7.026, 10.352, 8.911], [5.84, 6.662, 11.481], [0.362, 3.148, 11.221], [3.177, 7.114, 15.439], [9.9, 3.514, 9.958], [5.224, 0.85, 6.928], [3.758, 9.966, 8.613], [1.898, 3.462, 10.831], [3.997, 5.067, 10.594], [0.204, 5.249, 5.118], [0.657, 6.54, 7.356], [2.964, 9.097, 9.771], [5.748, 2.313, 6.406], [10.516, 9.546, 12.063], [3.904, 6.063, 19.503], [6.523, 3.236, 20.008], [7.812, 3.223, 23.64], [7.982, 5.272, 17.793], [5.541, 4.93, 19.371], [2.16, 4.853, 19.177], [7.891, 8.769, 19.773], [7.034, 8.762, 17.994], [6.546, 6.666, 20.012], [2.562, 6.727, 23.634], [9.188, 4.988, 19.312], [10.254, 3.226, 23.583], [4.872, 1.336, 18.025], [7.814, 6.721, 23.635], [2.555, 10.226, 23.637], [10.208, 8.478, 21.626], [8.958, 8.475, 23.213], [8.989, 10.461, 19.63], [6.372, 10.222, 22.112], [7.465, 1.281, 17.437], [8.959, 1.472, 23.215], [1.531, 6.87, 20.032], [7.485, 4.969, 21.823], [5.624, 0.778, 15.084], [9.731, 7.554, 16.347], [3.706, 1.474, 23.213], [4.958, 1.473, 21.628], [7.487, 1.47, 21.827], [1.192, 1.034, 16.156], [4.958, 8.472, 21.626], [3.706, 8.476, 23.21], [3.708, 4.975, 23.214], [7.926, 7.217, 17.012], [3.841, 9.776, 19.516], [1.274, 10.369, 20.028], [1.122, 6.728, 22.107], [6.178, 10.344, 16.827], [3.806, 3.436, 19.34], [6.372, 6.722, 22.112], [7.486, 8.474, 21.825], [4.958, 4.973, 21.63], [10.209, 1.474, 21.627], [2.177, 1.636, 18.139], [10.255, 6.727, 23.58], [3.345, 7.937, 19.921], [5.392, 4.424, 17.498], [1.193, 3.214, 20.031], [2.236, 8.478, 21.818], [2.237, 1.477, 21.821], [9.111, 2.858, 19.317], [6.371, 3.22, 22.113], [3.928, 3.104, 17.147], [1.119, 10.227, 22.108], [6.496, 10.333, 20.064], [3.565, 1.196, 19.529], [10.25, 10.227, 23.582], [1.123, 3.226, 22.11], [2.561, 3.226, 23.638], [2.502, 4.461, 17.254], [7.444, 9.464, 15.514], [0.338, 10.596, 14.606], [4.19, 1.641, 13.072], [4.997, 10.222, 23.58], [8.959, 4.971, 23.21], [5.003, 3.222, 23.586], [5.004, 6.726, 23.586], [7.807, 10.223, 23.645], [2.237, 4.976, 21.823], [9.078, 7.289, 19.104], [0.228, 1.438, 19.314], [10.209, 4.972, 21.624], [7.501, 1.535, 19.345], [9.056, 5.582, 14.026], [0.278, 1.58, 11.645], [8.055, 4.524, 11.513], [0.27, 5.19, 18.34], [2.779, 7.763, 17.971], [0.19, 2.66, 15.791], [1.967, 9.436, 16.37], [8.694, 1.258, 14.872], [6.72, 6.758, 15.589], [5.757, 8.365, 14.21], [0.464, 8.627, 18.163], [3.617, 6.484, 12.803], [6.117, 1.09, 11.692], [0.572, 5.048, 15.634], [2.108, 10.799, 12.86], [9.686, 8.222, 13.913], [2.722, 10.19, 10.873], [6.9, 4.403, 15.54]]}, "run_times": ["melt and quench of 2 cells with the learned potential PET-MAD, 64 runs (162 atoms): 2,197 to 5,242 s each on 4 vCPUs (AMD EPYC, Intel Xeon).", "r²SCAN relaxation, 128 runs (162 atoms): 117 to 1,333 s each on 16 vCPUs (AMD EPYC, Intel Xeon).", "HSE06 single point, 4 runs (162 atoms): 443 to 691 s each on 16 vCPUs (AMD EPYC)."]}